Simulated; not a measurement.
{"formula": "Sr6NiPd", "space_group": "P-31c", "property": "relaxed structure and formation energy", "method": {"name": "r²SCAN", "program": "dft", "known_error": "On magnetic metals in our tests, it missed measured formation enthalpies by 0.08 eV per atom and volumes by 2% on average. Its competing phases and elements may have used any of our builds. Put on one zero, their energies agreed within 0.13 meV per atom in nine of ten, but about one magnetic run in fifty ended in another state."}, "notes": ["A learned potential took the relaxation's first steps, and DFT finished it. No distortion of lower symmetry was looked for, except any that an order of spins or orbitals brings, so the crystal may be unstable against one.", "The hull is built from a list of measured and predicted phases of these elements, in the same method. Most of those were relaxed by a learned potential and then loosely by DFT, which in a few left the potential's cell as it was.", "In our tests the cohesive energies of 22 transition metals missed by 0.4 eV per atom on average, and a compound carries its elements' errors in proportion.", "The states at the Fermi level are averaged over about 0.1 eV.", "Our list of phases has no other structure of this formula, so none was compared."], "caution": "Some of these results are doubtful; see the notes after them.", "structure": {"cell": {"a": 7.391, "c": 14.328}, "sites": [["Sr", "12i", 0.0089, 0.3301, 0.123], ["Ni", "2b", 0, 0, 0], ["Pd", "2c", "1/3", "2/3", 0.25]], "relaxed_in": "r²SCAN", "before_relaxation": {"source": "a calculated one from the Alexandria database", "space_group": "P-31c", "cell": {"a": 7.395, "c": 14.267}, "sites": [["Sr", "12i", 0.0056, 0.3294, 0.1231], ["Ni", "2b", 0, 0, 0], ["Pd", "2c", "1/3", "2/3", 0.25]]}}, "values": {"formation_energy_eV_per_atom": -0.151, "energy_above_hull_meV_per_atom": 47, "cohesive_energy_eV_per_atom": 2.59, "band_gap_eV": 0.0, "states_at_fermi_level_per_eV_per_atom": 0.57, "unenhanced_sommerfeld_coefficient_mJ_per_K2_per_mol_of_atoms": 1.34, "density_g_per_cm3": 3.39, "volume_Å3_per_atom": 42.36, "magnetic_order": "ferromagnetic", "kind_of_order_is_decided_in_this_method": false, "net_moment_μB_per_formula_unit": 0.14, "dimensions_of_bonding": 3, "is_polar": false, "nearest_neighbours_Å": {"Sr–Ni": 2.98, "Sr–Pd": 3.05}, "neighbours": {"Sr": "1 Ni at 2.98 Å and 1 Pd at 3.05 Å (Ni–Sr–Pd 135°)", "Ni": "6 Sr at 2.98 Å [octahedron]", "Pd": "6 Sr at 3.05 Å [octahedron, angles 88 to 94°]"}, "lowest_mixture_of_other_formulas": [{"formula": "Sr6Pd", "space_group": "Pnma", "share_of_atoms": 0.583, "formation_energy_eV_per_atom": -0.217, "structure_is_from": "Alexandria"}, {"formula": "Sr2Ni3", "space_group": "P-3m1", "share_of_atoms": 0.208, "formation_energy_eV_per_atom": -0.048, "structure_is_from": "OQMD"}, {"formula": "Sr4Pd", "space_group": "I4/mmm", "share_of_atoms": 0.208, "formation_energy_eV_per_atom": -0.294, "structure_is_from": "OQMD"}], "energy_above_that_mixture_meV_per_atom": 47}, "notes_on_the_results": {"notes": ["The formation energy is relative to fcc Sr (ferromagnetic in r²SCAN, unlike the real metal; the moments lower that metal by about 8 meV per Sr atom), ferromagnetic fcc Ni and fcc Pd (ferromagnetic in r²SCAN, unlike the real metal; the moments lower that metal by about 10 meV per Pd atom).", "The magnetic order is undecided, since the lowest states are too close to rank with confidence. DFT often gives a metal weak moments that the real one lacks, so this one's may not be real."]}, "run_times": {"relaxation_and_ground_state": ["The learned potential PET-OMat, first guess at the structure, which DFT may not use (16 atoms): 8 s on 4 vCPUs (Intel Xeon).", "r²SCAN single point, 2 runs (16 atoms): 17 s (75 k-points, light settings) and 84 s (18 k-points, spin-polarised) on 4 vCPUs (AMD EPYC).", "r²SCAN single point, 9 runs (spin-polarised, light settings): from 19 s (16 atoms, 75 k-points) to 10 min (32 atoms, 48 k-points) on 16 vCPUs (AMD EPYC), summing to 18 min.", "r²SCAN relaxation, 5 runs: from 19 s (16 atoms, 196 k-points, 3 steps) to 4.4 min (32 atoms, 98 k-points, spin-polarised, 3 steps) on 16 vCPUs (AMD EPYC), summing to 9.9 min.", "r²SCAN single point with band energies (16 atoms, 196 k-points, bands at 68 k-points, spin-polarised): 2.2 min on 16 vCPUs (AMD EPYC).", "Together these used 8.3 vCPU-hours."]}}